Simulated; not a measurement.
{"formula": "MgInGa3", "space_group": "P2_1/c", "property": "Bader charges", "method": {"name": "r²SCAN, with Bader's analysis of the density", "program": "our DFT code", "known_error": "In our tests on over 100 crystals, our DFT code's and VASP's mean charges of an element differed by 0.01 e in the median, and by about 0.3 e at most, in perchlorates, where our DFT code's match a calculation with all the electrons."}, "notes": ["Sites are numbered by element in the order of the structure's list, and are given only where an element's atoms differ by 0.05 e or more.", "A Bader charge is not an oxidation state: in a salt it's usually smaller, and in an alloy it also counts how the atoms share the space.", "Our own script averages the atoms' charges, and gives any maximum of the density on a bond between two like atoms of a non-metal or metalloid to those atoms.", "Electrons between the atoms, as in an electride, count as an atom's unless the density has a maximum there."], "caution": "The crystal's structure or ground state is in some doubt; see the notes after the results.", "values": {"mean_charges_e": {"Mg": 1.55, "In": 0.14, "Ga": -0.57}, "charges_of_unlike_sites_e": {"Ga1": -0.69, "Ga2": -0.56, "Ga3": -0.45}, "mean_basin_volumes_Å3": {"Mg": 6.9, "In": 26.4, "Ga": 23.5}}, "structure": {"cell": {"a": 9.514, "b": 5.438, "c": 8.12, "beta": 99.16}, "sites": [["Mg", "4e", 0.1427, 0.2481, 0.0271], ["In", "4e", 0.4221, 0.0239, 0.8223], ["Ga", "4e", 0.0519, 0.5945, 0.2585], ["Ga", "4e", 0.2055, 0.7483, 0.0379], ["Ga", "4e", 0.3114, 0.5131, 0.8091]], "relaxed_in": "r²SCAN", "starting_structure": "a calculated one from the Alexandria database"}, "ground_state": {"method": "r²SCAN", "program": "our DFT code", "energy_above_hull_meV_per_atom": 73, "magnetic_order": "none"}, "notes_on_the_results": {"notes": ["The remaining notes are on the crystal's structure and ground state.", "The crystal's relaxation moved far from the starting structure."]}, "run_times": {"this_property": ["Our DFT code, r²SCAN single point with Bader charges (20 atoms, 210 k-points): 47 s on 16 vCPUs (Intel Xeon)."]}}